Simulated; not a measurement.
{"formula": "C4H6ClCuN10", "space_group": "P2/c", "property": "surface energy and band edges", "of": {"face": "(1 0 0)", "termination": "H, with N at 0.33 Å beneath it as cut"}, "method": {"name": "r²SCAN+rVV10 on a slab, with HSE06 for the band edges that are marked so", "program": "dft", "known_error": "In our tests on ten faces, ionisation energies were on average 0.4 eV off in HSE06 and 0.8 in r²SCAN, and up to 1.1 and 1.7 too low (MgO), and seven faces' affinities 0.3 and 0.4 eV off on average, and up to 0.9 and 1.2; the surface energy is untested."}, "notes": ["Layers, chains or molecules can stay where the learned potential left them, with forces under the limit, so the outer atoms' moves are unsure.", "The cut breaks no bond between nearest neighbours.", "The slab is bare and stoichiometric. A learned potential (PET-OMat) chose its cut and starting positions, from which r²SCAN+rVV10 relaxed it, with its middle held. A reconstruction may have been missed.", "The remaining notes are on the crystal's structure and ground state.", "r²SCAN+rVV10 puts Cu's and Ag's filled d levels too high, so such a compound's gap is typically 0.6 to 1.1 eV too narrow, and can close."], "caution": "Some of these results are doubtful; see the notes after them.", "values": {"surface_energy_J_per_m2": 0.098, "ionisation_energy_eV": 5.21, "electron_affinity_eV": 4.76, "ionisation_energy_hse06_eV": 5.9, "electron_affinity_hse06_eV": 4.5, "gap_at_face_eV": 0.45, "tensile_surface_stress_averaged_over_directions_N_per_m": 0.1, "outer_atoms_move_out_from_slab_middle_A": {"H": 0.0}}, "structure": {"cell": {"a": 8.542, "b": 6.125, "c": 9.855, "beta": 107.14}, "sites": [["Cu", "2e", 0, 0.2097, 0.25], ["C", "4g", 0.1748, 0.0786, 0.9652], ["C", "4g", 0.3228, 0.4006, 0.0996], ["N", "4g", 0.0538, 0.0735, 0.0281], ["N", "4g", 0.189, 0.0409, 0.3561], ["N", "4g", 0.2987, 0.2221, 0.9991], ["N", "4g", 0.3225, 0.0341, 0.825], ["N", "4g", 0.3883, 0.1927, 0.9106], ["H", "4g", 0.2132, 0.4974, 0.5712], ["H", "4g", 0.3411, 0.3338, 0.2055], ["H", "4g", 0.4288, 0.494, 0.094], ["Cl", "2e", 0, 0.5667, 0.25]], "relaxed_in": "r²SCAN+rVV10", "starting_structure": "a measured one from the Crystallography Open Database", "slab": {"atoms": 132, "thickness_A": 24.5, "surface_cell": {"a": 6.12, "b": 9.86, "gamma": 90.0}}}, "ground_state": {"method": "r²SCAN+rVV10", "program": "dft", "energy_above_hull_meV_per_atom": 385, "magnetic_order": "none"}, "notes_on_the_results": {"notes": ["The surface stress isn't converged with thickness: a thinner slab gives 0.3 N/m."]}, "run_times": {"this_property": ["The learned potential PET-OMat, first guess at the structure, which DFT may not use (44 atoms): 18 s on 4 vCPUs (AMD EPYC).", "The learned potential PET-OMat, screening and relaxations of candidate slabs, 4 runs: from 4.7 min (at most 128 atoms, 1 face) to 16 min (at most 200 atoms, 8 faces) on 16 vCPUs, summing to 35 min.", "r²SCAN+rVV10 relaxation in a fixed cell, 6 runs (cell with vacuum): from 43 s (88 atoms, 9 k-points, 8 steps) to 5.5 min (132 atoms, 12 k-points, 13 steps) on 16 vCPUs (AMD EPYC), summing to 14 min.", "r²SCAN+rVV10 single point, 12 runs: from 10 s (88 atoms, 6 k-points, cell with vacuum) to 83 s (132 atoms, 20 k-points, cell with vacuum) on 16 vCPUs (AMD EPYC), summing to 6.6 min.", "r²SCAN+rVV10 single point with band energies, 5 runs: from 7 s (44 atoms, 50 k-points, bands at 1 k-point) to 2.6 min (132 atoms, 20 k-points, bands at 20 k-points, cell with vacuum) on 16 vCPUs (AMD EPYC), summing to 4.8 min.", "HSE06 single point with band energies (44 atoms, 36 k-points, bands at 1 k-point): 27 s on 32 vCPUs (AMD EPYC).", "HSE06 single point, 2 runs (88 atoms, cell with vacuum): 83 s (4 k-points) and 1.8 min (6 k-points) on 16 vCPUs (AMD EPYC).", "Together these used 17 vCPU-hours.", "These runs were for 3 cuts of its faces together."]}}